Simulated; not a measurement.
{"formula": "LaPd6Au", "space_group": "P4/mmm", "property": "Mössbauer parameters", "of": {"nucleus": "197Au"}, "method": {"name": "r²SCAN", "program": "dft", "known_error": "Those of linear gold(I) were 11 to 38% too small, and those of square-planar gold(III) up to 1.9 mm/s off, most of all where the measured one is near zero."}, "notes": ["Spin–orbit coupling is left out, which can move the gradients at and beside Au. In our tests it moved some heavy elements' by next to nothing, and Bi's in Bi₂Se₃ by over half."], "structure": {"cell": {"a": 5.672, "c": 4.231}, "sites": [["La", "1a", 0, 0, 0], ["Pd", "2f", 0, 0.5, 0], ["Pd", "4k", 0.2584, 0.2584, 0.5], ["Au", "1c", 0.5, 0.5, 0]], "relaxed_in": "r²SCAN", "starting_structure": "a calculated one from the Alexandria database"}, "values": {"sites": {"Au": {"isomer_shift_mm_per_s": null, "quadrupole_splitting_mm_per_s": -0.34, "Vzz_1e21_V_per_m2": -3.21, "asymmetry": 0, "Vzz_axis": "along c"}}}, "ground_state": {"method": "r²SCAN", "program": "dft", "energy_above_hull_meV_per_atom": 51, "magnetic_order": "none"}, "notes_on_the_results": {"notes": ["The parameters are for atoms at rest. Velocities are for the γ ray of 77.3 keV. The splitting has the sign of eQVzz, for the ground level's tabulated quadrupole moment Q of +547 mb (Stone, IAEA, INDC(NDS)-0833, 2021).", "At Au the isomer shift comes out as +1.13 mm/s.", "By Löwdin's projections in the DFT code, Au's d orbitals hold 9.70 electrons, and dxy + dx²−y² − (dxz + dyz)/2 − dz² is −0.06, with z along the axis of Vzz. These counts move charge from anions to cations, so they compare only between sites with like neighbours, and to about 0.03 electron. A positive imbalance makes Vzz more positive, but uneven p orbitals, which aren't counted, often outweigh it.", "The isomer shift is against a source in Pt, from the density at the nucleus by a straight line that is fitted to the measured shifts of 12 sites. It misses those by nearly a fifth of their range, so the shift isn't given as a value."]}, "run_times": {"this_property": ["r²SCAN single point with electric field gradients (8 atoms, 2,800 k-points): 70 s on 4 vCPUs (Intel Xeon).", "r²SCAN single point with electric field gradients on a coarser k-mesh as a check (8 atoms, 1,280 k-points): 61 s on 4 vCPUs (Intel Xeon).", "r²SCAN single point (8 atoms, 648 k-points): 28 s on 4 vCPUs (AMD EPYC).", "Together these used 11 vCPU-minutes."]}}